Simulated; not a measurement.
{"formula": "SrEuO(BO3)", "space_group": "Pnma", "property": "refractive index and optical absorption", "method": {"name": "r²SCAN by independent particles, moved to HSE06's gap, without excitons, local fields, phonons or spin–orbit coupling", "program": "dft", "known_error": "We have no test on magnets, and in our tests on 54 other crystals with direct gaps over 1.2 eV, it missed the refractive index measured below the gap by 3% on average."}, "notes": ["Spin–orbit coupling, which is left out, splits a partly filled f shell, and may change the gap and this spectrum markedly.", "The onsets share the error of HSE06's gap. We have no test on trivalent europium, whose empty 4f level may set the gap, and in our tests on three chalcogenides of divalent europium, whose gaps start from 4f levels, HSE06 was 1 to 1.5 eV narrower than the measured gap.", "The remaining notes are on the crystal's structure and ground state.", "r²SCAN puts Eu's filled 4f levels too high, which narrows the gap of a compound of divalent Eu or closes it, and its volume can be 5% too small. It also binds trivalent Eu too weakly, by about 0.6 eV for each Eu atom beyond its usual error, in our test against measurement.", "Beside the open 4f shell of trivalent Ce, Eu or Yb, the gap in r²SCAN usually opens at the 4f levels, and was 4 to 8 times too narrow in our tests on five oxides.", "r²SCAN can choose the wrong magnetic order, or give one to a crystal that really has none."], "caution": "Some of these results are doubtful; see the notes after them.", "values": {"refractive_index_at_long_wavelengths": 1.74, "electronic_permittivity": 3.03, "refractive_index_at_589_nm": 1.77, "refractive_index_at_589_nm_by_polarisation": {"along a": 1.77, "along b": 1.75, "along c": 1.79}, "birefringence_at_long_wavelengths": 0.039, "birefringence_at_589_nm": 0.039, "abbe_number": 30, "onset_of_direct_absorption_at_1_per_μm_eV": 3.6, "onset_above_band_gap_eV": 0.02, "onset_of_direct_absorption_at_10_per_μm_eV": 3.65, "direct_absorption_at_589_nm_per_μm": 0, "efficiency_of_an_ideal_solar_cell_0.5_μm_thick_by_direct_absorption_percent": 0.9}, "structure": {"cell": {"a": 10.982, "b": 3.727, "c": 9.74}, "sites": [["Sr", "4c", 0.0812, 0.25, 0.1618], ["Eu", "4c", 0.1154, 0.25, 0.5803], ["B", "4c", 0.2028, 0.25, 0.8663], ["O", "4c", 0.0764, 0.25, 0.8563], ["O", "4c", 0.2565, 0.25, 0.9945], ["O", "4c", 0.273, 0.25, 0.748], ["O", "4c", 0.5001, 0.25, 0.1112]], "relaxed_in": "r²SCAN", "starting_structure": "a guess, made by putting other elements into another crystal's structure, and relaxing or resizing it with learned potentials"}, "ground_state": {"method": "r²SCAN", "program": "dft", "energy_above_hull_meV_per_atom": 0, "magnetic_order": "ferromagnetic", "kind_of_order_is_decided_in_this_method": false}, "notes_on_the_results": {"notes": ["Every transition is moved up by 3.06 eV, which makes the least direct gap 3.58 eV, as in HSE06. That is also its band gap.", "The transition across r²SCAN's least direct gap, at Γ, is forbidden or nearly so: its Kane energy 2|p|²/m is under 0.01 eV. No transition at that point up to 3.0 eV higher has a mean Kane energy of 1 eV. But absorption is strong just above that gap, so the transition across the least direct gap doesn't describe the edge.", "The polarisations' onsets lie close together: their spread, from where one reaches 1 per μm to where all do, is 0.02 eV.", "Up to 11 eV, the mean ε₂, smoothed by 0.1 eV, has 5 peaks, of which the lowest in energy and the most prominent are 0.81 at 3.7 eV, 0.82 at 4.1 eV, 0.77 at 4.7 eV and 0.69 at 5.1 eV.", "The shift exceeds the gap that it corrects, so the strength of the absorption near the edge is uncertain. Where that absorption is strong, the index is uncertain too, even at long wavelengths. In a magnet one shift for all transitions is crude, and those within an ion's own shell, which colour many such crystals, are missing. r²SCAN misplaces the f levels of Eu, so the transitions from or to them are unreliable.", "The remaining notes are on the crystal's structure and ground state.", "Its Eu has a moment of about 6 μB, which marks it as trivalent, or nearly so. The real trivalent ion has no moment in its ground state, since its orbital moment, which is left out here, cancels its spin. r²SCAN also puts its one empty majority-spin 4f level at or just above the Fermi level, which closes any real gap or makes it far too narrow.", "The magnetic order is undecided, since the lowest states are too close to rank with confidence."]}, "run_times": {"this_property": ["HSE06 single point with band energies (28 atoms, 24 k-points, bands at 5 k-points, spin-polarised): 2.2 min on 16 vCPUs (Intel Xeon).", "r²SCAN single point with independent-particle optics (28 atoms, 96 k-points, 273 bands, k·p interpolation between the k-points, spin-polarised): 4.7 min on 16 vCPUs (Intel Xeon).", "r²SCAN single point with independent-particle optics (28 atoms, 96 k-points, 1 k-point for the optics, 105 empty bands, spin-polarised): 3.1 min on 16 vCPUs (Intel Xeon).", "Together these used 2.7 vCPU-hours."]}}